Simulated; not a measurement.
{"formula": "BaVOF4", "space_group": "Fdd2", "property": "orbital make-up of the electronic states", "method": {"name": "r²SCAN+U (U = 1 eV on V), with Löwdin's projections of the states", "program": "our DFT code", "known_error": "In our tests on eleven compounds of Cr to Ni, VASP's U, which acts on other orbitals than our DFT code's, gave the d states 1 to 9 points more of the valence edge, in one made the lowest empty state another band's, and moved the d states' centre up by up to 0.4 eV and the anion's p down by up to 0.6 in the five where those were compared, while another choice of orbitals often changes a share by 10 to 60% of itself."}, "notes": ["Our DFT code projects the states on free atoms' orbitals, made orthogonal by Löwdin's method, and our own script averages over energy, so counts and shares are approximate.", "A shell's centre is the mean energy of the middle 80% of its filled states, over all its element's atoms, and its marks are the means around their 10% and 90% points. Its count includes its share of the bonds, so a formally empty shell has one too.", "What a shell has below the lowest energy that is counted, as in the 2s bands of N, O and F, is left out, so its count can be short.", "Energies are from the valence-band top, and states are counted down to −12 eV, or −17 for Ba 5p. A shell may have gaps between its marks, so its centre is a mean and needn't be a level. Weight in a distant band can pull a mark far out, and the centre too.", "The U lowers the filled states of the shell that it acts on and raises the empty ones, so these figures depend on its size.", "The shares of the highest filled and the lowest empty state are means over any states that are degenerate with them. Those within 0.3 eV can differ, since a flatter band nearby can outweigh that state.", "The rest of the states lies in shells that aren't named, such as most elements' outer s, or in no orbital, as between the atoms. Most metals' empty p shells aren't projected on, so their neighbours' counts and shares take in part of that weight.", "The empty d shell of Ba is projected on for the shares, and not for the counts.", "The d shell of Ba is wide enough to take in part of the neighbours' states, so its weight in the filled states can be too high.", "These states are calculated without spin–orbit coupling, which would split Ba 5p.", "The remaining notes are on the crystal's structure and ground state.", "A real form can lie above another if it is made at high pressure or temperature. DFT can also misrank two forms, as r²SCAN puts rutile above anatase, and hcp Co above bcc.", "In our tests on five chlorides and bromides, the gap in r²SCAN with a U was up to 1.5 eV too narrow. We have tested no fluoride, whose gap may be several eV too narrow.", "r²SCAN+U can choose the wrong magnetic order, or give one to a crystal that really has none.", "A U can give moments to a compound with one d electron that really has none, as it does the metal SrVO₃, and VO₂, whose ions really pair."], "caution": "The crystal's structure or ground state is in some doubt; see the notes after the results.", "values": {"filled_shells": {"Ba 5p": {"electrons_per_atom": 5.9, "centre_eV": -11.38, "lower_mark_eV": -11.5, "upper_mark_eV": -10.4}, "V 3d": {"electrons_per_atom": 2.9, "centre_eV": -3.44, "lower_mark_eV": -5.8, "upper_mark_eV": 0.0}, "O 2p": {"electrons_per_atom": 4.7, "centre_eV": -3.27, "lower_mark_eV": -4.9, "upper_mark_eV": -2.6}, "F 2p": {"electrons_per_atom": 5.7, "centre_eV": -4.48, "lower_mark_eV": -5.8, "upper_mark_eV": -3.2}}, "shares_within_0.3_eV_of_the_valence_band_top_percent": {"V 3d": 80, "F 2p": 18, "Ba 5d": 1, "the rest": 1}, "shares_within_0.3_eV_of_the_conduction_band_bottom_percent": {"V 3d": 71, "O 2p": 20, "F 2p": 5, "Ba 5d": 2, "the rest": 3}, "shares_of_the_highest_filled_state_percent": {"V 3d": 78, "F 2p": 20, "Ba 5d": 1, "the rest": 1}, "shares_of_the_lowest_empty_state_percent": {"V 3d": 73, "O 2p": 20, "F 2p": 3, "Ba 5d": 2, "the rest": 2}, "other_spins_edge_below_the_valence_band_top_eV": 2.56, "other_spins_edge_above_the_conduction_band_bottom_eV": 0.77, "top_and_bottom_have_opposite_spins": false}, "structure": {"cell": {"a": 7.868, "b": 27.656, "c": 7.359}, "sites": [["Ba", "16b", 0.0088, 0.1956, 0], ["V", "16b", -0.0021, 0.1729, 0.5045], ["O", "16b", 0.0898, 0.4536, 0.8193], ["F", "16b", 0.017, 0.1185, 0.6774], ["F", "16b", 0.0889, 0.2811, 0.8346], ["F", "16b", 0.0829, 0.1376, 0.3017], ["F", "16b", 0.086, 0.0493, 0.9205]], "relaxed_in": "r²SCAN+U (U = 1 eV on V)", "starting_structure": "a measured one from the Crystallography Open Database"}, "ground_state": {"method": "r²SCAN+U", "program": "our DFT code", "energy_above_hull_meV_per_atom": 15, "magnetic_order": "ferromagnetic", "kind_of_order_is_decided_in_this_method": false}, "notes_on_the_results": {"notes": ["The highest energy at which Ba 5p holds most of the states is −11.20 eV, and the next band begins 4.70 eV above that.", "The remaining notes are on the crystal's structure and ground state.", "The crystal lies 15 meV per atom above another structure of this formula, one built by analogy with a form of BaTiOF₄, in space group Pca2_1.", "The magnetic order is undecided, since the lowest states are too close to rank with confidence.", "The electrons with a U may settle in several states, and this is the lowest that a search found in this cell."]}, "run_times": {"this_property": ["Our DFT code, r²SCAN+U single point with density of states, 2 runs (28 atoms, 5×5×5 k-mesh, 11×11×11 k-mesh for the density of states, spin-polarised): 6.7 to 7.4 min each on 16 vCPUs (AMD EPYC).", "Of these, the runs added for the analysis of the shells used 1.8 vCPU-hours.", "Of these, the runs added for the analysis of the band edges used 2.0 vCPU-hours."]}}